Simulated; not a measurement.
{"formula": "RuRh4In5", "space_group": "P4/mmm", "property": "Mössbauer parameters", "of": {"nucleus": "99Ru"}, "method": {"name": "r²SCAN", "program": "dft", "known_error": "In our tests its isomer shifts missed 11 measured ones by 0.06 mm/s on average, of a range of 1.9."}, "notes": ["The parameters are for atoms at rest. Velocities are for the γ ray of 89.4 keV. The coupling is eQVzz, for the excited level's tabulated quadrupole moment Q of +231 mb (Stone, IAEA, INDC(NDS)-0833, 2021).", "The isomer shift is against Ru metal, from the density at the nucleus by a straight line that is fitted to the measured shifts of 11 sites. Four of those are complex ions, which we calculated in salts of our own choice. We haven't compared this nucleus's calculated couplings with measured ones.", "Spin–orbit coupling is left out, which can move the gradients at and beside In. In our tests it moved some heavy elements' by next to nothing, and Bi's in Bi₂Se₃ by over half."], "values": {"sites": {"Ru": {"isomer_shift_mm_per_s": -0.8, "quadrupole_coupling_mm_per_s": 0.23, "Vzz_1e21_V_per_m2": 2.92, "asymmetry": 0, "Vzz_axis": "along c"}}}, "structure": {"cell": {"a": 3.208, "c": 15.963}, "sites": [["Ru", "1a", 0, 0, 0], ["Rh", "2g", 0, 0, 0.2013], ["Rh", "2g", 0, 0, 0.4003], ["In", "1d", 0.5, 0.5, 0.5], ["In", "2h", 0.5, 0.5, 0.0981], ["In", "2h", 0.5, 0.5, 0.299]], "relaxed_in": "r²SCAN", "starting_structure": "a calculated one from the Alexandria database"}, "ground_state": {"method": "r²SCAN", "program": "dft", "energy_above_hull_meV_per_atom": 28, "magnetic_order": "none"}, "notes_on_the_results": {"notes": ["By Löwdin's projections, Ru's d orbitals hold 7.66 electrons, and dxy + dx²−y² − (dxz + dyz)/2 − dz² is −0.01, with z along the axis of Vzz. These counts move charge from anions to cations, so they compare only between sites with like neighbours, and to about 0.03 electron. A positive imbalance makes Vzz more positive, but uneven p orbitals, which aren't counted, often outweigh it."]}, "run_times": {"this_property": ["r²SCAN single point with electric field gradients (10 atoms, 2,400 k-points): 18 s on 16 vCPUs (AMD EPYC).", "r²SCAN single point with electric field gradients (10 atoms, 1,176 k-points): 21 s on 4 vCPUs (AMD EPYC).", "r²SCAN single point (10 atoms, 512 k-points): 23 s on 4 vCPUs (AMD EPYC).", "Together these used 7.7 vCPU-minutes."]}}